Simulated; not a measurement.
{"material": "amorphous La₇₅Y₁₃Al₁₂ oxide", "family": "amorphous high-κ oxides", "design": {"base": "La", "second": "Y", "second_percent": 13, "third": "Al", "third_percent": 12, "fourth": null, "fourth_percent": 0, "nitrogen": 0}, "nominal_atomic_percent": {"Al": 4.8, "La": 30.0, "O": 60.0, "Y": 5.2}, "method": "One cell of this glass, which learned potentials quenched from the melt and DFT then relaxed. One cell's values scatter about the glass's. Springs kept the hot anions from pairing. So fast a quench leaves more disorder than a real glass has, and the composition may really crystallise or unmix. VASP then calculated the cells in r²SCAN+rVV10 at one k-point, without spin. A cell counts as relaxed if no force is over 0.15 eV/Å. A learned potential proposes how the ions follow a strain or a field, and directions in which it slides are pinned. That can leave one cell's modulus a fifth too high. The moduli are Voigt's averages, an upper bound. Neighbours are counted within 1.32 times the cation's usual distance to its three nearest anions, and their means are over the cations. The mean bond length averages each kind of bond's median. The formation energy is from the elements' crystals and molecules, whose runs had their own cutoff and k-meshes, with no correction. The electrons' responses are plain r²SCAN's. The spectrum is of independent electrons on a finer mesh, with the empty bands raised by HSE06's shift. Tauc's line is fitted where α is 30,000 to 200,000 per cm, and no gap is given where it ends well below the cells' lowest transitions. The index is at 633 nm, from ε∞ in a finite field, with that spectrum's dispersion.", "check_against_measurements": {"summary": "Against measurements on dense films and bulk glasses of oxides and oxynitrides, this method's mean error, and its root-mean-square error in a change, were: density 1% low and 5% (45 cases); Young's modulus 18% low and 21% (29 cases); index 1% high and 3% (34 cases); dielectric constant κ 3% low and 37% (76 cases); Tauc gap 13% low and 23% (31 cases, and 1 with no value). Over amorphous materials of all sorts, they were 1% high and 2% for 50 bond lengths, and 1% high and 13% for 53 coordination numbers. No formation energy or thermal conductivity was compared.", "properties": {"density": {"bar": "met", "least_change_taken_as_resolved": "12%"}, "Young's modulus": {"bar": "missed, with an error in a change of 21% (23% among films), against a bar of 11% and 64% for predicting no change", "least_change_taken_as_resolved": "26%"}, "refractive index": {"bar": "missed, with an error in a change of 4.1% among films, against a bar of 3.5% and 19% for predicting no change", "least_change_taken_as_resolved": "7%"}, "dielectric constant κ": {"bar": "missed, with an error in a change of 37% (45% among films), against a bar of 15% and 90% for predicting no change", "least_change_taken_as_resolved": "57%"}, "Tauc gap": {"bar": "missed, with an error in a change of 23%, against a bar of 9% and 39% for predicting no change", "least_change_taken_as_resolved": "26%"}, "mean bond length": {"bar": "missed, with an error in a change of 2.7% among films, against a bar of 2% and 22% for predicting no change", "least_change_taken_as_resolved": "4%"}, "mean coordination number": {"bar": "missed, with an error in a change of 13% (15% among films), against a bar of 10% and 69% for predicting no change", "least_change_taken_as_resolved": "17%"}}}, "known_limit": "In the comparison with measurements, five of nine films with much La or Zr had a calculated κ of 1.6 to 1.8 times the measured one, though two of LaLuO₃ had a third too little. So a rise in κ that comes from adding either may not be real.", "atoms_in_the_cell": {"Al": 5, "La": 30, "O": 60, "Y": 5}, "density_g_per_cm3": 5.948, "youngs_modulus_gpa": 89.957, "mean_coordination": 6.2, "mean_bond_length_angstrom": 2.386, "formation_energy_ev_per_atom": -3.636, "static_dielectric_constant": 23.243, "refractive_index": 2.052, "tauc_gap_ev": 5.016, "bulk_modulus_gpa": 86.092, "shear_modulus_gpa": 33.924, "electronic_dielectric_constant": 4.08, "hse06_gap_between_levels_at_gamma_ev": 4.847, "failures": [], "structure_from_the_learned_potential": {"cubic_cell_side_angstrom": 11.712, "positions_angstrom": {"Al": [[11.598, 4.242, 0.41], [4.636, 2.291, 2.249], [11.272, 7.411, 1.777], [9.057, 10.632, 5.687], [5.534, 2.296, 4.903]], "La": [[9.715, 4.686, 3.07], [2.043, 0.684, 0.047], [3.004, 9.042, 1.654], [0.54, 9.416, 10.335], [8.354, 3.448, 9.503], [8.269, 9.233, 8.536], [11.463, 2.102, 5.709], [6.168, 0.461, 11.016], [1.363, 7.102, 4.407], [8.364, 1.176, 3.606], [6.183, 10.403, 2.655], [10.333, 0.468, 8.781], [0.515, 3.728, 8.907], [2.41, 0.486, 8.071], [6.383, 7.345, 0.538], [5.26, 5.825, 3.557], [10.376, 6.701, 6.854], [8.524, 7.925, 3.942], [3.105, 0.136, 4.498], [4.555, 3.495, 9.7], [7.888, 4.012, 6.21], [6.407, 6.344, 8.905], [2.725, 6.005, 0.134], [2.108, 6.751, 8.341], [4.902, 8.459, 6.097], [9.924, 6.452, 10.514], [9.741, 1.568, 0.435], [9.224, 9.851, 0.656], [5.974, 0.334, 7.362], [2.975, 3.934, 5.992]], "O": [[7.491, 11.651, 1.097], [3.084, 4.64, 8.29], [3.491, 6.38, 5.233], [4.254, 6.989, 1.725], [10.515, 3.69, 10.806], [5.053, 9.506, 0.349], [6.187, 10.493, 9.249], [10.865, 5.728, 1.044], [0.391, 10.687, 8.247], [1.648, 3.868, 0.554], [10.905, 6.681, 3.531], [6.95, 7.959, 7.272], [3.476, 2.593, 3.573], [4.895, 5.755, 10.73], [1.068, 1.546, 9.83], [8.756, 5.795, 5.123], [1.286, 9.494, 4.165], [7.45, 5.837, 2.265], [0.952, 7.952, 6.576], [5.776, 1.396, 3.343], [2.747, 10.875, 10.121], [7.788, 5.337, 10.922], [7.594, 8.753, 1.894], [7.056, 1.775, 5.686], [8.543, 11.235, 7.267], [1.554, 2.529, 7.149], [1.203, 10.397, 0.905], [5.701, 4.041, 5.05], [8.462, 1.149, 10.059], [6.182, 7.864, 4.263], [9.472, 2.959, 4.667], [4.095, 10.054, 3.431], [1.366, 0.158, 5.906], [6.341, 4.086, 8.267], [7.813, 10.55, 4.446], [4.293, 1.724, 6.023], [4.197, 1.274, 0.874], [10.59, 11.131, 10.841], [4.625, 1.292, 9.05], [10.421, 8.953, 2.464], [10.867, 8.151, 0.094], [6.453, 2.79, 10.911], [9.995, 0.121, 2.115], [0.976, 3.819, 4.53], [8.367, 2.842, 1.87], [4.334, 7.767, 8.33], [8.881, 5.464, 8.224], [1.406, 0.823, 2.749], [11.151, 3.115, 1.74], [2.566, 8.074, 10.685], [4.262, 10.672, 6.622], [9.771, 9.027, 5.964], [7.858, 8.093, 10.534], [10.22, 2.607, 7.794], [10.429, 11.572, 5.066], [0.825, 5.735, 10.202], [0.472, 5.34, 7.17], [10.418, 8.056, 8.866], [5.048, 3.932, 1.808], [1.361, 7.322, 1.913]], "Y": [[0.25, 9.965, 6.152], [6.958, 4.119, 0.872], [0.025, 10.771, 2.853], [4.291, 9.36, 9.939], [1.497, 2.961, 2.657]]}}, "structure_relaxed_by_dft": {"cubic_cell_side_angstrom": 11.679, "positions_angstrom": {"Al": [[0.046, 4.335, 0.138], [4.634, 2.303, 2.286], [11.261, 7.406, 1.775], [9.029, 10.547, 5.656], [5.619, 2.276, 4.947]], "La": [[9.805, 4.622, 2.967], [2.08, 0.764, 11.615], [2.917, 9.036, 1.817], [0.477, 9.448, 10.268], [8.241, 3.439, 9.512], [8.192, 9.209, 8.574], [11.552, 1.956, 5.413], [6.145, 0.433, 11.06], [1.302, 6.848, 4.464], [8.328, 1.119, 3.494], [6.138, 10.257, 2.709], [10.21, 0.488, 8.643], [0.371, 3.688, 8.689], [2.389, 0.489, 8.029], [6.367, 7.324, 0.492], [5.328, 5.806, 3.58], [10.285, 6.706, 6.869], [8.533, 7.844, 3.892], [3.116, 0.198, 4.526], [4.458, 3.462, 9.777], [8.081, 3.872, 6.198], [6.261, 6.25, 8.737], [2.762, 6.024, 0.203], [2.103, 6.716, 8.378], [4.796, 8.494, 6.034], [9.84, 6.461, 10.535], [9.852, 1.601, 0.344], [9.18, 9.846, 0.676], [5.98, 0.372, 7.436], [3.066, 3.943, 5.962]], "O": [[7.417, 11.576, 1.194], [3.08, 4.603, 8.249], [3.52, 6.31, 5.197], [4.28, 6.989, 1.766], [10.415, 3.676, 10.673], [4.955, 9.487, 0.357], [6.146, 10.433, 9.275], [10.883, 5.71, 1.009], [0.288, 10.669, 8.203], [1.834, 3.844, 0.485], [10.828, 6.683, 3.477], [6.893, 7.956, 7.278], [3.443, 2.568, 3.569], [4.821, 5.856, 10.649], [1.053, 1.616, 9.729], [8.795, 5.712, 5.115], [1.268, 9.399, 4.103], [7.481, 5.812, 2.284], [1.125, 7.937, 6.612], [5.772, 1.408, 3.366], [2.677, 10.826, 10.068], [7.669, 5.378, 10.904], [7.573, 8.684, 1.88], [7.115, 1.701, 5.699], [8.477, 11.142, 7.225], [1.513, 2.516, 6.955], [1.279, 10.607, 1.083], [5.77, 4.012, 5.057], [8.343, 1.102, 9.957], [6.159, 7.891, 4.258], [9.539, 2.876, 4.537], [4.062, 10.006, 3.582], [1.42, 0.029, 5.957], [6.264, 3.986, 8.262], [7.824, 10.483, 4.394], [4.337, 1.742, 6.037], [4.15, 1.275, 0.936], [10.536, 11.141, 10.768], [4.531, 1.275, 9.131], [10.395, 8.957, 2.464], [10.899, 8.165, 0.117], [6.38, 2.778, 10.949], [9.981, 0.162, 2.063], [1.05, 4.185, 4.33], [8.428, 2.832, 1.789], [4.255, 7.753, 8.26], [8.832, 5.465, 8.228], [1.049, 1.086, 3.363], [11.267, 3.114, 1.492], [2.452, 8.009, 10.559], [4.278, 10.697, 6.663], [9.76, 8.949, 5.929], [7.971, 8.194, 10.637], [10.053, 2.615, 7.64], [10.417, 11.474, 5.058], [0.709, 5.454, 10.36], [0.459, 5.385, 7.088], [10.455, 8.013, 8.87], [5.054, 3.944, 1.848], [1.381, 7.256, 1.955]], "Y": [[0.292, 9.85, 6.129], [6.962, 4.109, 0.908], [11.659, 10.783, 2.938], [4.219, 9.31, 9.924], [1.531, 3.068, 2.604]]}}, "run_times": ["melt and quench on the learned potential PET-MAD-S 1.6 (with VASP's single points, to correct its pressure), 6 runs (100 atoms): 5,795 to 9,196 s each on 4 vCPUs (AMD EPYC).", "r²SCAN+rVV10 relaxation in VASP, 6 runs (100 atoms): 743 to 2,549 s each on 16 vCPUs (AMD EPYC, Intel Xeon).", "r²SCAN response to a field in VASP, 4 runs (100 atoms): 2,498 to 5,116 s each on 16 vCPUs (AMD EPYC, Intel Xeon).", "r²SCAN+rVV10 force constants in VASP, 4 runs (100 atoms): 1,904 to 2,519 s each on 16 vCPUs (AMD EPYC, Intel Xeon).", "r²SCAN+rVV10 elastic constants in VASP, 6 runs (100 atoms): 2,503 to 3,330 s each on 16 vCPUs (AMD EPYC, Intel Xeon).", "HSE06 levels in VASP, 4 runs (100 atoms): 437 to 807 s each on 16 vCPUs (AMD EPYC, Intel Xeon).", "r²SCAN optical spectrum in VASP, 4 runs (100 atoms): 1,465 to 1,687 s each on 16 vCPUs (AMD EPYC, Intel Xeon).", "r²SCAN response to a field in VASP (again, by damped steps, as the Born charges had missed their sum rule) (100 atoms): 4,528 s on 16 vCPUs (AMD EPYC)."]}